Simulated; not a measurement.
{"formula": "Ca6SnO8", "space_group": "Fm-3m", "property": "vacancy", "of": {"defect": "Sn vacancy", "charge": 0}, "method": {"name": "r²SCAN supercell, relaxed in a fixed cell", "program": "dft", "known_error": "In 25 pure metals the vacancy's energy was 0.3 eV from the measured one on average and up to 1.1 eV off, and five vacancies other than O's in compounds with a gap were 0.2 to 1.1 eV too low; no alloy or metallic compound was checked, and of magnetic compounds only two oxides, whose O vacancies were 0.3 and 0.9 eV too high."}, "notes": ["It is in a supercell of 90 atoms that repeats every 11.7 Å.", "In the compound the chemical potential of Sn is at most its element's, and wherever it is lower, the vacancy costs less by as much.", "Only the neutral defect was calculated, though in a crystal with a gap a charged one may cost less.", "The values leave out spin–orbit coupling.", "The remaining notes are on the crystal's structure and ground state.", "The gap in r²SCAN is typically 20 to 30% too narrow, by our tests."], "caution": "Some of these results are doubtful; see the notes after them.", "values": {"formation_energy_with_its_atom_put_in_its_element_eV": 10.82, "the_same_with_no_atom_moved_eV": 11.77, "element_as": "grey Sn (space group Fd-3m)", "change_of_net_moment_muB": 4.0}, "structure": {"cell": {"a": 9.521}, "sites": [["Ca", "24d", 0, 0.25, 0.25], ["Sn", "4a", 0, 0, 0], ["O", "8c", 0.25, 0.25, 0.25], ["O", "24e", 0.2208, 0, 0]], "relaxed_in": "r²SCAN", "starting_structure": "a calculated one, made by putting other elements into a structure from the Materials Project or the Crystallography Open Database and relaxing it with the learned potential PET-OMat"}, "ground_state": {"method": "r²SCAN", "program": "dft", "energy_above_hull_meV_per_atom": 14, "magnetic_order": "none"}, "notes_on_the_results": {"notes": ["Relaxing moves the nearest atoms: 6 O by 0.29 Å outwards on average.", "The crystal's gap in r²SCAN is 3.89 eV, and the vacancy leaves 1.0 electrons in it, about 0.5 eV above the valence band, and 4.0 empty states in it, about 1.0 eV above the valence band (from 0.8 to 1.2 eV in this cell).", "Many real oxides, nitrides and halides trap a hole on one or two anions beside a cation's vacancy, and a functional without exact exchange tends to spread it. So such a vacancy's empty levels may lie much deeper in the gap, and nothing here shows that it is a shallow acceptor.", "A learned potential (PET-OMat) gave DFT its first guess. It also pushed the atoms around this vacancy to look for other minima, and the lowest that it reached in that way led DFT to a higher form. From the undistorted crystal, DFT reached the same energy. Four further starting structures for DFT had a new bond or two between the vacancy's anions, or one anion moved into the empty site. Those gave no clearly lower form. Also relaxed: the same site from a pushed guess, 0.25 eV higher (its largest move is O's 1.81 Å, its shortest new contact is O–O at 1.43 Å and its highest filled level lies about 0.9 eV above the valence band); the same site from a starting structure with an anion in the empty site, 0.36 eV higher (its largest move is O's 1.74 Å, its shortest new contact is O–O at 1.48 Å and its highest filled level lies about 1.0 eV above the valence band); the same site from a starting structure with bonded anions, 1.46 eV higher (its largest move is O's 0.74 Å, its shortest new contact is O–O at 1.53 Å and its highest filled level lies about 1.0 eV above the valence band); the same site from a starting structure with bonded anions, 1.57 eV higher."]}, "run_times": {"this_property": ["The learned potential PET-OMat, relaxations of a supercell with a vacancy (89 atoms, 1 defect position): 55 s on 16 vCPUs (AMD EPYC).", "r²SCAN relaxation in a fixed cell, 12 runs (5 k-points): from 19 s (90 atoms, 4 steps) to 1.8 min (89 atoms, 22 steps) on 16 vCPUs (AMD EPYC), summing to 12 min.", "r²SCAN single point, 18 runs (89 atoms, spin-polarised): from 22 s to 81 s (both of those: 5 k-points) on 16 vCPUs (AMD EPYC), summing to 14 min.", "r²SCAN single point, 2 runs (15 atoms): 8 s (30 k-points) and 13 s (108 k-points) on 4 vCPUs (AMD EPYC).", "Together these used 7.3 vCPU-hours.", "Its runs, timed or not, include those on the perfect crystal, but not any shared ones behind its element's energy."]}}